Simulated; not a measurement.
{"material": "TaIr₃ on InAlAs₂(110)", "family": "metallic compounds on III–V and II–VI semiconductors", "design": {"semiconductor": "InAlAs2", "face": "(110)", "contact": "TaIr3"}, "name": "TaIr₃ on InAlAs₂(110)", "semiconductor": "InAlAs2", "semiconductor_face": "(110)", "contact": "TaIr3", "contact_structure": "relaxed from COD 1538001", "contact_space_group": "Pm-3m", "spin": "none, so any magnetic order is left out", "terminating_element": null, "segregated_element": null, "method": "Periodic cells of alternating semiconductor and contact, each with two interfaces and its own orientation of the contact, which takes the strain. The learned potential PET-MAD chose each cell's endings and arrangement. Our DFT code then relaxed all but the semiconductor's middle in r²SCAN (PAW, 480 eV). A barrier joins r²SCAN's Fermi level to the bulk's HSE06 band edges through the electrostatic potential in that middle, with spin–orbit coupling in the valence edge. It and the interface energy are means of the cell's two interfaces. The interface energy is against the bulk semiconductor and the strained contact, whose strain energy is the learned potential's, at the chemical potentials given, which are in the middle of any range that is left free, and against the pure element for any added atoms. That with no reservoir has each cell at the potentials that favour it least, of those that the two crystals allow with the difference between the two mixed elements held as given. A relaxation has settled once its forces are under 0.12 eV/Å and the next step promises under 0.03 eV, or once they are under 0.35 eV/Å and two steps have gained under 0.03 eV.", "check_against_measurements": {"summary": "This method failed its comparison with measurements on such contacts. Against 47 published barriers of cleanly laid contacts on III–V crystals, nearly all pure metals and two on an antimony-covered face, it was 0.30 eV off (root mean square), and 0.19 eV too low on average. The difference between two contacts on one crystal was 0.22 eV off, which is worse than the 0.17 eV of predicting none, though the difference between two semiconductors under one metal did beat that. These compounds, the ordered alloys and interface energies are unchecked. So these values are this method's, and aren't known to be a real contact's.", "properties": {}}, "notes": ["arsenic's chemical potential is against its layers as r²SCAN relaxed them, which lie much further apart than in grey arsenic", "every interface is clean and at 0 K; the search lets the outer 3 to 4 Å of each crystal mix, which for a reactive metal can take up most or all of the contact, as that may be only 11 Å thick", "the search is short and can miss the lowest arrangement, and the barriers have no image lowering or band bending", "the k-mesh is shifted to leave out the zone's centre, so states at a band's very edge aren't sampled; a negative barrier means that the Fermi level lies in the band, and its size is rough", "VASP supplied the band edges' small steps from the k-mesh to the true extrema, and the spin–orbit shift", "the two mixed elements' chemical potentials differ as the energies of formation of InAs and AlAs do, or as nearly as the contact allows", "InAlAs₂ is an ordered crystal, which stands for the alloy with equal parts"], "electron_barrier_eV": 0.48, "hole_barrier_eV": 0.88, "hse06_band_gap_eV": 1.36, "interface_energy_J_per_m2": 1.08, "interface_energy_with_no_reservoir_J_per_m2": 1.52, "values_are": "means over the cells", "cells_without_a_result": 0, "barrier_standard_error_eV": 0.12, "barrier_standard_error_is": "from the difference between a cell's two interfaces", "chemical_potentials_against_the_elements_eV": {"In": -0.37, "Al": -0.85, "As": -0.37, "Ta": -1.5, "Ir": -0.5}, "cells": [{"contact_face": "(100)", "contact_strains_percent": [6.6, 0.9], "area_angstrom2": 98.1, "formula": "Al30As53In25Ir66Ta18", "electron_barrier_eV": 0.4, "hole_barrier_eV": 0.97, "interface_energy_J_per_m2": 0.83, "rough_electron_barriers_at_the_semiconductors_upper_and_lower_faces_from_the_field_in_its_middle_eV": [0.53, 0.26], "k_mesh": [4, 2, 1], "largest_force_eV_per_angstrom": 0.02, "relaxation_settled": true, "thickest_mixed_layer_angstrom": 0.0, "contact_atoms": 84, "contact_atoms_over_3.6_angstrom_from_the_semiconductors": 41, "structure_from_the_learned_potential": {"lattice_angstrom": [[8.311, 0.0, 0.0], [0.0, 11.803, 0.0], [3.431, -3.021, 40.268]], "species": ["Ir", "Ir", "Ir", "Ir", "Ir", "Ir", "Ta", "Ta", "Ta", "Ta", "Ta", "Ta", "Ir", "Ir", "Ir", "Ir", "Ir", "Ir", "Ir", "Ir", "Ir", "Ir", "Ir", "Ir", "Al", "As", "As", "Al", "Al", "Al", "Al", "As", "As", "As", "As", "As", "In", "As", "As", "In", "In", "In", "Al", "Al", "Al", "Al", "As", "As", "As", "As", "As", "As", "As", "As", "In", "In", "In", "In", "Al", "As", "Al", "As", "Al", "As", "Al", "As", "As", "As", "As", "As", "In", "In", "In", "In", "Al", "As", "Al", "As", "Al", "As", "Al", "As", "As", "As", "As", "As", "In", "In", "In", "In", "Al", "As", "Al", "As", "Al", "As", "Al", "As", "As", "As", "As", "As", "In", "In", "In", "In", "Al", "As", "As", "Al", "Al", "Al", "As", "As", "As", "In", "In", "As", "As", "As", "In", "In", "In", "Al", "Al", "As", "As", "Al", "As", "As", "Al", "Al", "Ir", "Ir", "Ir", "Ir", "Ir", "Ir", "Ir", "Ir", "Ir", "Ir", "Ir", "Ir", "Ta", "Ta", "Ta", "Ta", "Ir", "Ir", "Ta", "Ta", "Ir", "Ir", "Ir", "Ir", "Ir", "Ir", "Ir", "Ir", "Ir", "Ir", "Ir", "Ir", "Ir", "Ir", "Ir", "Ir", "Ta", "Ta", "Ta", "Ta", "Ta", "Ta", "Ir", "Ir", "Ir", "Ir", "Ir", "Ir", "Ir", "Ir", "Ir", "Ir", "Ir", "Ir", "Ir", "Ir", "Ir", "Ir", "Ir", "Ir"], "cartesian_positions_angstrom": [[2.832, 4.965, -15.236], [6.98, 4.954, -15.232], [6.917, 8.942, -15.211], [2.801, 8.913, -15.212], [2.771, 0.986, -15.21], [6.967, 1.005, -15.204], [0.723, 6.945, -15.22], [4.876, 2.984, -15.222], [0.698, 10.851, -15.219], [4.864, 6.909, -15.204], [4.853, 10.885, -15.195], [0.706, 3.031, -15.181], [4.906, 4.944, -13.371], [0.757, 5.016, -13.37], [2.807, 2.986, -13.368], [6.918, 6.93, -13.337], [4.858, 1.048, -13.33], [0.698, 8.899, -13.325], [6.969, 2.999, -13.307], [2.85, 6.907, -13.293], [0.726, 1.011, -13.312], [4.858, 8.893, -13.22], [2.758, 10.861, -13.205], [6.92, 10.894, -13.18], [7.095, 5.01, -11.794], [7.025, 8.797, -11.824], [2.617, 8.774, -11.811], [0.726, 3.06, -11.858], [2.883, 4.905, -11.784], [4.791, 10.913, -11.704], [0.648, 10.946, -11.683], [2.827, 1.169, -11.692], [6.73, 1.212, -11.657], [4.911, 6.77, -11.658], [7.925, 4.572, -9.414], [3.786, 4.45, -9.408], [5.918, 2.849, -9.411], [4.534, 10.535, -9.266], [0.367, 10.555, -9.25], [1.757, 2.772, -9.339], [6.604, 8.935, -9.169], [2.446, 8.965, -9.135], [4.06, 5.803, -7.332], [8.207, 5.848, -7.303], [4.256, 11.842, -7.221], [0.071, 11.851, -7.212], [6.167, 7.194, -7.294], [2.03, 7.183, -7.296], [6.285, 1.367, -7.27], [2.129, 1.329, -7.224], [8.311, 10.455, -5.194], [8.311, 4.554, -5.194], [4.156, 10.455, -5.194], [4.156, 4.554, -5.194], [6.233, 8.852, -5.194], [6.233, 2.951, -5.194], [2.078, 8.852, -5.194], [2.078, 2.951, -5.194], [8.311, 0.0, -3.117], [6.233, 7.249, -3.117], [8.311, 5.901, -3.117], [6.233, 1.348, -3.117], [4.156, 0.0, -3.117], [2.078, 7.249, -3.117], [4.156, 5.901, -3.117], [2.078, 1.348, -3.117], [8.311, 10.455, -1.039], [8.311, 4.554, -1.039], [4.156, 10.455, -1.039], [4.156, 4.554, -1.039], [6.233, 8.852, -1.039], [6.233, 2.951, -1.039], [2.078, 8.852, -1.039], [2.078, 2.951, -1.039], [8.311, 0.0, 1.039], [6.233, 7.249, 1.039], [8.311, 5.901, 1.039], [6.233, 1.348, 1.039], [4.156, 0.0, 1.039], [2.078, 7.249, 1.039], [4.156, 5.901, 1.039], [2.078, 1.348, 1.039], [8.311, 10.455, 3.117], [8.311, 4.554, 3.117], [4.156, 10.455, 3.117], [4.156, 4.554, 3.117], [6.233, 8.852, 3.117], [6.233, 2.951, 3.117], [2.078, 8.852, 3.117], [2.078, 2.951, 3.117], [8.311, 0.0, 5.194], [6.233, 7.249, 5.194], [8.311, 5.901, 5.194], [6.233, 1.348, 5.194], [4.156, 0.0, 5.194], [2.078, 7.249, 5.194], [4.156, 5.901, 5.194], [2.078, 1.348, 5.194], [-0.001, 10.347, 7.179], [4.154, 10.38, 7.246], [4.154, 4.631, 7.33], [-0.001, 4.638, 7.344], [6.23, 3.045, 7.202], [2.076, 3.045, 7.201], [6.218, 8.772, 7.326], [2.089, 8.772, 7.326], [-0.008, 11.823, 9.095], [6.221, 1.294, 9.138], [2.076, 1.294, 9.138], [4.147, 11.796, 9.241], [4.15, 5.886, 9.487], [-0.005, 5.91, 9.504], [6.213, 7.257, 9.532], [2.088, 7.258, 9.534], [0.001, 10.543, 11.101], [6.238, 2.741, 11.244], [2.072, 2.74, 11.244], [4.161, 10.742, 11.415], [4.156, 4.3, 11.436], [0.001, 4.312, 11.45], [2.113, 8.977, 11.532], [6.201, 8.971, 11.533], [-0.006, 11.531, 13.518], [4.151, 11.536, 13.84], [4.15, 4.173, 13.902], [6.217, 1.955, 13.884], [2.079, 1.955, 13.884], [-0.005, 4.166, 13.916], [2.068, 6.163, 13.978], [6.227, 6.164, 13.978], [2.104, 9.533, 14.123], [6.194, 9.533, 14.123], [4.147, 1.97, 15.346], [6.207, 11.765, 15.366], [2.09, 11.765, 15.368], [-0.008, 1.977, 15.376], [6.224, 3.956, 15.398], [2.073, 3.956, 15.398], [4.149, 5.92, 15.608], [-0.007, 5.923, 15.613], [-0.008, 9.76, 15.61], [4.147, 9.759, 15.618], [2.072, 7.803, 15.769], [6.222, 7.803, 15.77], [4.147, 11.791, 17.345], [-0.009, 11.781, 17.35], [-0.01, 3.896, 17.388], [4.147, 3.906, 17.396], [6.226, 1.942, 17.366], [2.072, 1.943, 17.366], [-0.01, 7.872, 17.478], [4.145, 7.846, 17.489], [6.231, 9.895, 17.443], [2.063, 9.895, 17.444], [6.223, 5.776, 17.476], [2.073, 5.777, 17.475], [4.148, 5.84, 19.358], [4.152, 1.939, 19.306], [4.149, 9.845, 19.34], [-0.007, 5.844, 19.353], [-0.003, 1.937, 19.307], [-0.007, 9.846, 19.35], [6.228, 3.879, 19.339], [6.23, 11.804, 19.331], [6.225, 7.848, 19.347], [2.073, 3.88, 19.339], [2.072, 11.806, 19.331], [2.07, 7.847, 19.348], [4.144, 3.894, 21.242], [4.149, 11.786, 21.234], [4.143, 7.857, 21.234], [-0.007, 3.905, 21.238], [-0.01, 11.788, 21.239], [-0.013, 7.841, 21.233], [6.221, 5.87, 21.242], [6.227, 1.936, 21.242], [6.221, 9.818, 21.241], [2.066, 5.871, 21.245], [2.073, 1.939, 21.243], [2.067, 9.82, 21.238], [4.144, 5.884, 23.152], [4.16, 1.941, 23.145], [4.143, 9.81, 23.147], [-0.013, 5.884, 23.15], [0.005, 1.944, 23.135], [-0.01, 9.798, 23.152], [6.228, 3.921, 23.147], [6.227, 11.768, 23.152], [6.223, 7.841, 23.148], [2.074, 3.926, 23.158], [2.077, 11.77, 23.148], [2.062, 7.851, 23.146]]}, "structure_relaxed_in_r2scan": {"lattice_angstrom": [[8.311, 0.0, 0.0], [0.0, 11.803, 0.0], [3.4, -2.998, 40.216]], "species": ["Ir", "Ir", "Ir", "Ir", "Ir", "Ir", "Ta", "Ta", "Ta", "Ta", "Ta", "Ta", "Ir", "Ir", "Ir", "Ir", "Ir", "Ir", "Ir", "Ir", "Ir", "Ir", "Ir", "Ir", "Al", "As", "As", "Al", "Al", "Al", "Al", "As", "As", "As", "As", "As", "In", "As", "As", "In", "In", "In", "Al", "Al", "Al", "Al", "As", "As", "As", "As", "As", "As", "As", "As", "In", "In", "In", "In", "Al", "As", "Al", "As", "Al", "As", "Al", "As", "As", "As", "As", "As", "In", "In", "In", "In", "Al", "As", "Al", "As", "Al", "As", "Al", "As", "As", "As", "As", "As", "In", "In", "In", "In", "Al", "As", "Al", "As", "Al", "As", "Al", "As", "As", "As", "As", "As", "In", "In", "In", "In", "Al", "As", "As", "Al", "Al", "Al", "As", "As", "As", "In", "In", "As", "As", "As", "In", "In", "In", "Al", "Al", "As", "As", "Al", "As", "As", "Al", "Al", "Ir", "Ir", "Ir", "Ir", "Ir", "Ir", "Ir", "Ir", "Ir", "Ir", "Ir", "Ir", "Ta", "Ta", "Ta", "Ta", "Ir", "Ir", "Ta", "Ta", "Ir", "Ir", "Ir", "Ir", "Ir", "Ir", "Ir", "Ir", "Ir", "Ir", "Ir", "Ir", "Ir", "Ir", "Ir", "Ir", "Ta", "Ta", "Ta", "Ta", "Ta", "Ta", "Ir", "Ir", "Ir", "Ir", "Ir", "Ir", "Ir", "Ir", "Ir", "Ir", "Ir", "Ir", "Ir", "Ir", "Ir", "Ir", "Ir", "Ir"], "cartesian_positions_angstrom": [[2.865, 4.924, -15.235], [7.001, 4.905, -15.229], [6.949, 8.9, -15.197], [2.832, 8.862, -15.2], [2.813, 0.917, -15.22], [6.998, 0.942, -15.2], [0.756, 6.878, -15.192], [4.919, 2.943, -15.21], [0.738, 10.778, -15.236], [4.896, 6.855, -15.192], [4.894, 10.833, -15.206], [0.739, 2.996, -15.17], [4.935, 4.9, -13.362], [0.79, 4.934, -13.353], [2.838, 2.914, -13.39], [6.937, 6.887, -13.343], [4.886, 0.99, -13.347], [0.724, 8.861, -13.331], [7.004, 2.937, -13.308], [2.889, 6.858, -13.295], [0.757, 0.964, -13.385], [4.883, 8.83, -13.255], [2.783, 10.815, -13.218], [6.95, 10.855, -13.172], [7.138, 4.971, -11.802], [7.048, 8.749, -11.822], [2.65, 8.732, -11.813], [0.773, 2.94, -11.845], [2.886, 4.836, -11.808], [4.819, 10.839, -11.721], [0.686, 10.959, -11.69], [2.91, 1.119, -11.714], [6.732, 1.182, -11.649], [4.937, 6.67, -11.64], [7.818, 4.699, -9.391], [3.671, 4.435, -9.39], [5.87, 2.945, -9.317], [4.572, 10.547, -9.273], [0.408, 10.548, -9.26], [1.563, 2.783, -9.35], [6.636, 8.937, -9.168], [2.492, 8.967, -9.14], [4.035, 5.808, -7.346], [8.153, 5.891, -7.286], [4.249, 11.858, -7.229], [0.102, 11.851, -7.216], [6.124, 7.237, -7.267], [2.005, 7.197, -7.298], [6.302, 1.362, -7.266], [2.133, 1.364, -7.236], [8.311, 10.455, -5.194], [8.311, 4.554, -5.194], [4.156, 10.455, -5.194], [4.156, 4.554, -5.194], [6.233, 8.852, -5.194], [6.233, 2.951, -5.194], [2.078, 8.852, -5.194], [2.078, 2.951, -5.194], [8.311, 0.0, -3.117], [6.233, 7.249, -3.117], [8.311, 5.901, -3.117], [6.233, 1.348, -3.117], [4.156, 0.0, -3.117], [2.078, 7.249, -3.117], [4.156, 5.901, -3.117], [2.078, 1.348, -3.117], [8.311, 10.455, -1.039], [8.311, 4.554, -1.039], [4.156, 10.455, -1.039], [4.156, 4.554, -1.039], [6.233, 8.852, -1.039], [6.233, 2.951, -1.039], [2.078, 8.852, -1.039], [2.078, 2.951, -1.039], [8.311, 0.0, 1.039], [6.233, 7.249, 1.039], [8.311, 5.901, 1.039], [6.233, 1.348, 1.039], [4.156, 0.0, 1.039], [2.078, 7.249, 1.039], [4.156, 5.901, 1.039], [2.078, 1.348, 1.039], [8.311, 10.455, 3.117], [8.311, 4.554, 3.117], [4.156, 10.455, 3.117], [4.156, 4.554, 3.117], [6.233, 8.852, 3.117], [6.233, 2.951, 3.117], [2.078, 8.852, 3.117], [2.078, 2.951, 3.117], [8.311, 0.0, 5.194], [6.233, 7.249, 5.194], [8.311, 5.901, 5.194], [6.233, 1.348, 5.194], [4.156, 0.0, 5.194], [2.078, 7.249, 5.194], [4.156, 5.901, 5.194], [2.078, 1.348, 5.194], [-0.002, 10.337, 7.167], [4.154, 10.371, 7.237], [4.154, 4.663, 7.33], [-0.002, 4.676, 7.345], [6.233, 3.086, 7.192], [2.075, 3.085, 7.192], [6.219, 8.755, 7.352], [2.088, 8.756, 7.352], [-0.004, 11.875, 9.053], [6.226, 1.334, 9.095], [2.078, 1.334, 9.095], [4.152, 11.848, 9.201], [4.152, 5.904, 9.522], [-0.003, 5.934, 9.543], [6.212, 7.287, 9.575], [2.092, 7.288, 9.574], [-0.004, 10.618, 11.056], [6.231, 2.71, 11.254], [2.071, 2.71, 11.254], [4.152, 10.882, 11.389], [4.151, 4.276, 11.465], [-0.005, 4.285, 11.473], [2.13, 9.099, 11.527], [6.173, 9.099, 11.527], [-0.006, 11.439, 13.532], [4.149, 11.475, 13.854], [4.149, 4.156, 13.928], [6.224, 1.922, 13.911], [2.075, 1.922, 13.911], [-0.006, 4.152, 13.932], [2.07, 6.151, 14.018], [6.228, 6.15, 14.018], [2.102, 9.448, 14.115], [6.196, 9.448, 14.115], [4.149, 1.929, 15.393], [6.205, 11.737, 15.407], [2.094, 11.737, 15.408], [-0.006, 1.946, 15.436], [6.227, 3.92, 15.434], [2.071, 3.92, 15.434], [4.149, 5.885, 15.656], [-0.008, 5.884, 15.658], [-0.006, 9.732, 15.64], [4.149, 9.734, 15.632], [2.072, 7.771, 15.801], [6.224, 7.77, 15.8], [4.149, 11.743, 17.368], [-0.006, 11.736, 17.38], [-0.007, 3.87, 17.408], [4.149, 3.877, 17.416], [6.226, 1.918, 17.366], [2.075, 1.918, 17.367], [-0.008, 7.843, 17.47], [4.148, 7.827, 17.481], [6.228, 9.874, 17.468], [2.07, 9.875, 17.469], [6.223, 5.736, 17.496], [2.074, 5.736, 17.495], [4.147, 5.81, 19.358], [4.15, 1.904, 19.316], [4.148, 9.821, 19.342], [-0.008, 5.811, 19.358], [-0.005, 1.906, 19.32], [-0.008, 9.817, 19.346], [6.23, 3.84, 19.339], [6.231, 11.782, 19.336], [6.227, 7.815, 19.347], [2.068, 3.842, 19.34], [2.07, 11.785, 19.336], [2.066, 7.814, 19.347], [4.147, 3.859, 21.224], [4.152, 11.759, 21.222], [4.146, 7.826, 21.211], [-0.004, 3.87, 21.222], [-0.008, 11.764, 21.224], [-0.008, 7.809, 21.209], [6.22, 5.836, 21.22], [6.229, 1.909, 21.234], [6.221, 9.792, 21.218], [2.07, 5.839, 21.225], [2.076, 1.912, 21.236], [2.069, 9.793, 21.215], [4.142, 5.852, 23.112], [4.16, 1.914, 23.121], [4.146, 9.783, 23.106], [-0.014, 5.852, 23.114], [0.004, 1.92, 23.115], [-0.01, 9.767, 23.11], [6.228, 3.894, 23.116], [6.228, 11.735, 23.128], [6.224, 7.805, 23.11], [2.075, 3.899, 23.132], [2.076, 11.733, 23.122], [2.06, 7.819, 23.111]]}}, {"contact_face": "(210)", "contact_strains_percent": [0.9, -4.7], "area_angstrom2": 98.1, "formula": "Al29As52In26Ir69Ta21", "electron_barrier_eV": 0.57, "hole_barrier_eV": 0.79, "interface_energy_J_per_m2": 1.33, "rough_electron_barriers_at_the_semiconductors_upper_and_lower_faces_from_the_field_in_its_middle_eV": [0.37, 0.77], "k_mesh": [4, 2, 1], "largest_force_eV_per_angstrom": 0.107, "relaxation_settled": true, "thickest_mixed_layer_angstrom": 0.0, "contact_atoms": 90, "contact_atoms_over_3.6_angstrom_from_the_semiconductors": 52, "structure_from_the_learned_potential": {"lattice_angstrom": [[8.311, 0.0, 0.0], [0.0, 11.803, 0.0], [1.855, -4.076, 39.885]], "species": ["Ir", "Ir", "Ta", "Ta", "Ir", "Ta", "Ir", "Ir", "Ir", "Ir", "Ir", "Ir", "Ta", "Ta", "Ta", "Ir", "Ir", "Ir", "Ir", "Ir", "Ir", "Ir", "Ir", "Ir", "Al", "Al", "As", "Al", "Al", "In", "As", "As", "As", "In", "In", "As", "As", "As", "As", "In", "In", "Al", "Al", "As", "As", "Al", "Al", "As", "As", "As", "As", "As", "As", "In", "In", "In", "In", "Al", "As", "Al", "As", "Al", "As", "Al", "As", "As", "As", "As", "As", "In", "In", "In", "In", "Al", "As", "Al", "As", "Al", "As", "Al", "As", "As", "As", "As", "As", "In", "In", "In", "In", "Al", "As", "Al", "As", "Al", "As", "Al", "As", "As", "As", "As", "As", "In", "In", "In", "In", "As", "Al", "Al", "Al", "Al", "As", "As", "As", "In", "As", "In", "As", "As", "As", "In", "In", "As", "As", "As", "As", "Al", "In", "Al", "Al", "Al", "Al", "Ir", "Ir", "Ir", "Ir", "Ir", "Ir", "Ir", "Ir", "Ir", "Ta", "Ta", "Ta", "Ir", "Ir", "Ir", "Ir", "Ir", "Ir", "Ir", "Ta", "Ir", "Ta", "Ir", "Ta", "Ir", "Ir", "Ir", "Ir", "Ir", "Ir", "Ta", "Ta", "Ta", "Ir", "Ir", "Ir", "Ir", "Ir", "Ir", "Ir", "Ir", "Ir", "Ta", "Ta", "Ta", "Ir", "Ir", "Ir", "Ir", "Ir", "Ir", "Ir", "Ir", "Ir", "Ta", "Ta", "Ta", "Ir", "Ir", "Ir", "Ir", "Ir", "Ir", "Ir", "Ir", "Ir"], "cartesian_positions_angstrom": [[2.598, 3.96, -15.401], [2.611, 11.839, -15.381], [6.757, 5.959, -15.295], [6.757, 9.869, -15.279], [2.594, 7.911, -15.32], [6.742, 2.019, -15.208], [0.962, 1.994, -14.552], [0.959, 9.884, -14.503], [5.128, 7.908, -14.525], [0.94, 5.944, -14.467], [5.098, 3.978, -14.482], [5.131, 11.836, -14.457], [3.411, 5.932, -13.67], [3.48, 1.995, -13.662], [3.434, 9.864, -13.646], [7.577, 4.035, -13.571], [7.652, 7.938, -13.599], [7.632, 11.81, -13.486], [1.951, 3.902, -12.805], [1.943, 11.85, -12.793], [5.855, 5.954, -12.726], [5.854, 9.844, -12.644], [1.874, 7.928, -12.605], [5.796, 1.991, -12.397], [8.297, 2.123, -12.201], [0.422, 9.952, -11.973], [4.268, 7.868, -11.821], [4.387, 4.053, -11.792], [4.185, 11.743, -11.62], [0.546, 5.733, -11.473], [6.848, 7.75, -11.305], [6.682, 11.766, -11.198], [2.152, 1.917, -11.146], [2.104, 8.546, -9.8], [6.227, 2.828, -9.71], [0.151, 10.387, -9.35], [3.981, 10.51, -9.334], [4.275, 4.613, -9.298], [8.238, 4.539, -9.183], [6.188, 9.146, -8.988], [2.149, 3.227, -8.835], [8.292, 11.798, -7.298], [4.168, 11.798, -7.265], [6.234, 1.375, -7.415], [2.091, 7.279, -7.4], [4.156, 5.928, -7.255], [0.01, 5.946, -7.22], [6.224, 7.24, -7.227], [2.076, 1.272, -7.161], [8.311, 10.455, -5.194], [8.311, 4.554, -5.194], [4.156, 10.455, -5.194], [4.156, 4.554, -5.194], [6.233, 8.852, -5.194], [6.233, 2.951, -5.194], [2.078, 8.852, -5.194], [2.078, 2.951, -5.194], [8.311, 0.0, -3.117], [6.233, 7.249, -3.117], [8.311, 5.901, -3.117], [6.233, 1.348, -3.117], [4.156, 0.0, -3.117], [2.078, 7.249, -3.117], [4.156, 5.901, -3.117], [2.078, 1.348, -3.117], [8.311, 10.455, -1.039], [8.311, 4.554, -1.039], [4.156, 10.455, -1.039], [4.156, 4.554, -1.039], [6.233, 8.852, -1.039], [6.233, 2.951, -1.039], [2.078, 8.852, -1.039], [2.078, 2.951, -1.039], [8.311, 0.0, 1.039], [6.233, 7.249, 1.039], [8.311, 5.901, 1.039], [6.233, 1.348, 1.039], [4.156, 0.0, 1.039], [2.078, 7.249, 1.039], [4.156, 5.901, 1.039], [2.078, 1.348, 1.039], [8.311, 10.455, 3.117], [8.311, 4.554, 3.117], [4.156, 10.455, 3.117], [4.156, 4.554, 3.117], [6.233, 8.852, 3.117], [6.233, 2.951, 3.117], [2.078, 8.852, 3.117], [2.078, 2.951, 3.117], [8.311, 0.0, 5.194], [6.233, 7.249, 5.194], [8.311, 5.901, 5.194], [6.233, 1.348, 5.194], [4.156, 0.0, 5.194], [2.078, 7.249, 5.194], [4.156, 5.901, 5.194], [2.078, 1.348, 5.194], [0.003, 10.386, 7.224], [4.151, 10.43, 7.263], [4.148, 4.582, 7.27], [8.3, 4.585, 7.313], [2.067, 3.008, 7.182], [6.218, 8.842, 7.245], [6.222, 2.953, 7.325], [2.087, 8.791, 7.358], [2.047, 1.24, 9.114], [-0.021, 11.732, 9.259], [4.159, 11.81, 9.299], [4.127, 5.916, 9.354], [0.01, 5.972, 9.377], [6.208, 7.23, 9.32], [6.27, 1.316, 9.439], [2.083, 7.331, 9.616], [1.988, 3.022, 10.932], [4.286, 4.244, 11.129], [6.235, 8.968, 11.239], [4.034, 10.458, 11.384], [8.272, 10.615, 11.417], [0.022, 4.684, 11.51], [6.227, 2.553, 11.794], [1.841, 8.797, 11.944], [1.469, 1.746, 13.229], [1.692, 5.679, 13.268], [5.241, 11.554, 13.356], [4.887, 7.489, 13.374], [4.108, 4.814, 13.468], [7.586, 7.741, 13.674], [7.773, 11.603, 13.764], [7.444, 3.923, 14.009], [3.313, 9.74, 14.27], [3.608, 1.931, 14.33], [6.145, 1.8, 14.464], [1.754, 7.77, 14.685], [6.022, 9.718, 14.808], [6.007, 5.797, 14.846], [1.726, 3.808, 14.861], [1.695, 11.693, 14.92], [4.293, 11.695, 15.66], [4.343, 3.823, 15.724], [4.287, 7.783, 15.755], [0.181, 9.7, 15.768], [0.156, 1.872, 15.773], [0.186, 5.802, 15.806], [6.809, 11.694, 16.565], [2.68, 5.794, 16.565], [6.806, 3.824, 16.626], [6.795, 7.764, 16.632], [2.641, 9.737, 16.672], [2.644, 1.859, 16.67], [1.018, 7.753, 17.432], [5.187, 1.848, 17.385], [1.009, 3.822, 17.48], [5.173, 9.726, 17.423], [0.996, 11.696, 17.503], [5.162, 5.813, 17.443], [7.677, 9.73, 18.348], [7.668, 1.86, 18.364], [7.671, 5.789, 18.369], [3.51, 7.766, 18.38], [3.527, 11.695, 18.362], [3.534, 3.82, 18.35], [1.872, 9.74, 19.289], [1.88, 1.858, 19.273], [1.894, 5.786, 19.213], [6.032, 7.764, 19.246], [6.035, 11.696, 19.233], [6.028, 3.824, 19.262], [4.386, 9.731, 20.115], [4.388, 1.861, 20.102], [4.384, 5.796, 20.128], [0.229, 7.756, 20.121], [0.219, 11.697, 20.144], [0.228, 3.823, 20.128], [6.894, 9.728, 21.002], [6.884, 1.865, 21.009], [6.892, 5.794, 21.013], [2.728, 7.76, 21.011], [2.73, 11.699, 21.018], [2.734, 3.829, 20.999], [1.071, 9.732, 21.926], [1.076, 1.864, 21.896], [1.081, 5.795, 21.887], [5.243, 7.758, 21.877], [5.244, 11.695, 21.866], [5.234, 3.827, 21.895], [3.588, 9.724, 22.738], [3.576, 1.862, 22.784], [3.582, 5.804, 22.756], [7.748, 7.761, 22.769], [7.742, 11.697, 22.776], [7.748, 3.831, 22.763], [6.117, 9.727, 23.636], [6.098, 1.865, 23.651], [6.105, 5.795, 23.663], [1.933, 7.762, 23.66], [1.93, 11.694, 23.661], [1.951, 3.836, 23.64]]}, "structure_relaxed_in_r2scan": {"lattice_angstrom": [[8.311, 0.0, 0.0], [0.0, 11.803, 0.0], [1.894, -4.086, 39.891]], "species": ["Ir", "Ir", "Ta", "Ta", "Ir", "Ta", "Ir", "Ir", "Ir", "Ir", "Ir", "Ir", "Ta", "Ta", "Ta", "Ir", "Ir", "Ir", "Ir", "Ir", "Ir", "Ir", "Ir", "Ir", "Al", "Al", "As", "Al", "Al", "In", "As", "As", "As", "In", "In", "As", "As", "As", "As", "In", "In", "Al", "Al", "As", "As", "Al", "Al", "As", "As", "As", "As", "As", "As", "In", "In", "In", "In", "Al", "As", "Al", "As", "Al", "As", "Al", "As", "As", "As", "As", "As", "In", "In", "In", "In", "Al", "As", "Al", "As", "Al", "As", "Al", "As", "As", "As", "As", "As", "In", "In", "In", "In", "Al", "As", "Al", "As", "Al", "As", "Al", "As", "As", "As", "As", "As", "In", "In", "In", "In", "As", "Al", "Al", "Al", "Al", "As", "As", "As", "In", "As", "In", "As", "As", "As", "In", "In", "As", "As", "As", "As", "Al", "In", "Al", "Al", "Al", "Al", "Ir", "Ir", "Ir", "Ir", "Ir", "Ir", "Ir", "Ir", "Ir", "Ta", "Ta", "Ta", "Ir", "Ir", "Ir", "Ir", "Ir", "Ir", "Ir", "Ta", "Ir", "Ta", "Ir", "Ta", "Ir", "Ir", "Ir", "Ir", "Ir", "Ir", "Ta", "Ta", "Ta", "Ir", "Ir", "Ir", "Ir", "Ir", "Ir", "Ir", "Ir", "Ir", "Ta", "Ta", "Ta", "Ir", "Ir", "Ir", "Ir", "Ir", "Ir", "Ir", "Ir", "Ir", "Ta", "Ta", "Ta", "Ir", "Ir", "Ir", "Ir", "Ir", "Ir", "Ir", "Ir", "Ir"], "cartesian_positions_angstrom": [[2.593, 3.968, -15.395], [2.6, 11.841, -15.382], [6.737, 5.961, -15.316], [6.734, 9.867, -15.312], [2.578, 7.912, -15.315], [6.732, 2.025, -15.24], [0.946, 1.992, -14.572], [0.937, 9.889, -14.511], [5.101, 7.924, -14.515], [0.93, 5.94, -14.492], [5.1, 3.977, -14.49], [5.116, 11.845, -14.476], [3.401, 5.908, -13.696], [3.478, 2.005, -13.66], [3.396, 9.892, -13.676], [7.568, 4.034, -13.603], [7.61, 7.954, -13.603], [7.581, 11.803, -13.503], [1.928, 3.909, -12.818], [1.904, 11.862, -12.802], [5.859, 5.955, -12.736], [5.82, 9.862, -12.671], [1.87, 7.906, -12.582], [5.786, 1.98, -12.44], [8.295, 2.124, -12.222], [0.525, 9.983, -11.936], [4.277, 7.863, -11.919], [4.4, 4.057, -11.807], [4.131, 11.72, -11.614], [0.546, 5.692, -11.444], [6.862, 7.748, -11.319], [6.648, 11.757, -11.209], [2.144, 1.937, -11.157], [2.118, 8.518, -9.749], [6.208, 2.824, -9.709], [0.22, 10.367, -9.327], [3.986, 10.509, -9.335], [4.268, 4.629, -9.327], [8.237, 4.52, -9.155], [6.226, 9.182, -9.008], [2.158, 3.227, -8.846], [8.304, 11.797, -7.301], [4.166, 11.798, -7.265], [6.24, 1.369, -7.41], [2.123, 7.259, -7.362], [4.185, 5.918, -7.259], [0.02, 5.951, -7.217], [6.24, 7.263, -7.249], [2.079, 1.284, -7.167], [8.311, 10.455, -5.194], [8.311, 4.554, -5.194], [4.156, 10.455, -5.194], [4.156, 4.554, -5.194], [6.233, 8.852, -5.194], [6.233, 2.951, -5.194], [2.078, 8.852, -5.194], [2.078, 2.951, -5.194], [8.311, 0.0, -3.117], [6.233, 7.249, -3.117], [8.311, 5.901, -3.117], [6.233, 1.348, -3.117], [4.156, 0.0, -3.117], [2.078, 7.249, -3.117], [4.156, 5.901, -3.117], [2.078, 1.348, -3.117], [8.311, 10.455, -1.039], [8.311, 4.554, -1.039], [4.156, 10.455, -1.039], [4.156, 4.554, -1.039], [6.233, 8.852, -1.039], [6.233, 2.951, -1.039], [2.078, 8.852, -1.039], [2.078, 2.951, -1.039], [8.311, 0.0, 1.039], [6.233, 7.249, 1.039], [8.311, 5.901, 1.039], [6.233, 1.348, 1.039], [4.156, 0.0, 1.039], [2.078, 7.249, 1.039], [4.156, 5.901, 1.039], [2.078, 1.348, 1.039], [8.311, 10.455, 3.117], [8.311, 4.554, 3.117], [4.156, 10.455, 3.117], [4.156, 4.554, 3.117], [6.233, 8.852, 3.117], [6.233, 2.951, 3.117], [2.078, 8.852, 3.117], [2.078, 2.951, 3.117], [8.311, 0.0, 5.194], [6.233, 7.249, 5.194], [8.311, 5.901, 5.194], [6.233, 1.348, 5.194], [4.156, 0.0, 5.194], [2.078, 7.249, 5.194], [4.156, 5.901, 5.194], [2.078, 1.348, 5.194], [0.005, 10.382, 7.217], [4.141, 10.423, 7.255], [4.144, 4.589, 7.274], [8.28, 4.589, 7.3], [2.059, 3.02, 7.182], [6.216, 8.839, 7.254], [6.21, 2.953, 7.327], [2.082, 8.778, 7.368], [2.029, 1.275, 9.119], [-0.022, 11.734, 9.252], [4.131, 11.826, 9.281], [4.123, 5.913, 9.377], [0.001, 5.959, 9.378], [6.202, 7.24, 9.34], [6.258, 1.308, 9.419], [2.068, 7.316, 9.607], [2.019, 3.041, 10.961], [4.326, 4.242, 11.147], [6.135, 9.069, 11.194], [3.923, 10.508, 11.368], [8.236, 10.62, 11.406], [0.033, 4.694, 11.506], [6.276, 2.522, 11.791], [1.803, 8.776, 11.947], [1.461, 1.75, 13.213], [1.767, 5.675, 13.283], [5.26, 11.557, 13.356], [4.92, 7.529, 13.377], [4.152, 4.771, 13.501], [7.583, 7.719, 13.701], [7.803, 11.571, 13.755], [7.418, 3.934, 14.009], [3.256, 9.768, 14.266], [3.587, 1.931, 14.342], [6.142, 1.797, 14.499], [1.771, 7.749, 14.668], [6.032, 9.716, 14.791], [6.008, 5.797, 14.852], [1.72, 3.802, 14.855], [1.708, 11.685, 14.916], [4.318, 11.695, 15.65], [4.341, 3.807, 15.767], [4.299, 7.78, 15.76], [0.175, 9.723, 15.788], [0.144, 1.852, 15.773], [0.177, 5.801, 15.831], [6.798, 11.694, 16.573], [2.673, 5.788, 16.588], [6.801, 3.817, 16.618], [6.802, 7.776, 16.614], [2.635, 9.736, 16.668], [2.641, 1.853, 16.678], [1.017, 7.76, 17.43], [5.176, 1.848, 17.432], [1.007, 3.816, 17.472], [5.174, 9.715, 17.432], [0.989, 11.7, 17.499], [5.166, 5.804, 17.447], [7.682, 9.726, 18.368], [7.672, 1.855, 18.353], [7.675, 5.783, 18.357], [3.514, 7.769, 18.383], [3.523, 11.692, 18.366], [3.524, 3.821, 18.373], [1.877, 9.732, 19.281], [1.876, 1.857, 19.275], [1.893, 5.785, 19.208], [6.034, 7.761, 19.245], [6.038, 11.683, 19.248], [6.033, 3.814, 19.263], [4.393, 9.728, 20.116], [4.39, 1.855, 20.102], [4.387, 5.791, 20.129], [0.234, 7.749, 20.122], [0.227, 11.691, 20.142], [0.227, 3.824, 20.128], [6.901, 9.719, 21.005], [6.898, 1.853, 21.004], [6.897, 5.794, 21.011], [2.738, 7.754, 21.01], [2.741, 11.691, 21.013], [2.741, 3.825, 21.002], [1.087, 9.725, 21.922], [1.096, 1.862, 21.894], [1.097, 5.788, 21.882], [5.258, 7.754, 21.878], [5.257, 11.693, 21.87], [5.248, 3.821, 21.881], [3.607, 9.72, 22.737], [3.592, 1.855, 22.795], [3.599, 5.794, 22.766], [7.764, 7.752, 22.759], [7.76, 11.692, 22.764], [7.759, 3.825, 22.753], [6.133, 9.722, 23.647], [6.118, 1.856, 23.639], [6.124, 5.788, 23.648], [1.96, 7.757, 23.648], [1.953, 11.686, 23.642], [1.968, 3.832, 23.638]]}}], "notes_on_the_results": {"notes": ["the search could add or remove atoms at the chemical potentials given, as if from a reservoir, and the interface energy includes what that gained; had the two crystals been their only source, with pure elements left over or the alloy's proportions shifted, the same cells would give 1.52 J/m², or less if those elements reacted in turn"]}, "run_times": ["structure search with the learned potential PET-MAD, 2 runs (192 to 197 atoms): 1,123 to 1,179 s each on 16 vCPUs (AMD EPYC).", "r²SCAN relaxation in our DFT code, 2 runs (192 to 197 atoms): 159 to 380 s each on 60 vCPUs (AMD EPYC, Intel Xeon).", "r²SCAN single point in our DFT code (192 atoms): 939 s on 60 vCPUs (Intel Xeon).", "r²SCAN single point in our DFT code (197 atoms): 435 s on 60 vCPUs (Intel Xeon)."]}